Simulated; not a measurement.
{"formula": "Sr2Rh3IrSb4", "space_group": "P-4m2", "property": "surface energy and work function", "of": {"face": "(1 0 0)", "terminations": ["SrRh2Sb2, with SrRhIrSb2 at 2.28 Å beneath it as cut", "SrRhIrSb2, with SrRh2Sb2 at 2.28 Å beneath it as cut"]}, "method": {"name": "r²SCAN on a slab", "program": "dft", "known_error": "In our r²SCAN tests, work functions were 0.2 eV too low on average and up to 0.7 (37 faces of 16 crystals), and five elements' mean surface energies within 21% of measurement; compounds' are untested."}, "notes": ["The surface stress is rough: in our test on one face of a metal, it went from 0.8 to 1.9 N/m with the mesh and the thickness.", "The moments are sizes, for each element's outermost atoms, however deep those lie. Each is within a sphere whose radius is about 0.4 of its atom's shortest bond, so a change in that bond at the face changes the value by that alone.", "The cut breaks 12.4 Sr–Sb (3.47 to 3.51 Å), 10.3 Sr–Rh (3.49 to 3.50 Å), 6.2 Rh–Sb (2.63 to 2.66 Å), 4.1 Rh–Ir (3.22 Å), 4.1 Sb–Sb (3.22 Å), 2.1 Ir–Sb (2.66 Å) and 2.1 Sr–Ir (3.49 Å) bonds per nm², for the two new faces together.", "The slab's two sides differ, so its energy and stress are their means, and any pair of numbers is in the order of the terminations.", "The slab is bare and stoichiometric. A learned potential (PET-OMat) chose its cut and starting positions, from which r²SCAN relaxed it, with its middle held. A reconstruction may have been missed, and no other thickness was tried.", "The values leave out spin–orbit coupling.", "The remaining notes are on the crystal's structure and ground state.", "The magnetic orders were compared without spin–orbit coupling, which is strong on Rh, and can change which is lowest."], "caution": "Some of these results are doubtful; see the notes after them.", "structure": {"cell": {"a": 4.559, "c": 10.622}, "sites": [["Sr", "2g", 0, 0.5, 0.249], ["Rh", "1a", 0, 0, 0], ["Rh", "2g", 0, 0.5, 0.623], ["Ir", "1b", 0.5, 0.5, 0], ["Sb", "1c", 0.5, 0.5, 0.5], ["Sb", "1d", 0, 0, 0.5], ["Sb", "2g", 0, 0.5, 0.8708]], "relaxed_in": "r²SCAN", "starting_structure": "a calculated one from the Alexandria database", "slab": {"atoms": 60, "thickness_A": 13.7, "surface_cell": {"a": 4.56, "b": 21.24, "gamma": 90.0}}}, "values": {"mean_surface_energy_J_per_m2": 0.76, "work_function_eV": [3.88, 3.89], "mean_tensile_surface_stress_averaged_over_directions_N_per_m": 1.9, "outer_atoms_move_out_from_slab_middle_A": [{"Sr": -0.08, "Rh": {"least": -0.52, "greatest": 0.02}, "Sb": {"least": 0.03, "greatest": 0.29}}, {"Sr": -0.03, "Rh": 0.02, "Ir": -0.49, "Sb": {"least": 0.09, "greatest": 0.28}}], "moment_within_spheres_of_topmost_atoms_μB": [{"Rh": 0.0}, {"Rh": 0.0}], "their_moment_within_spheres_in_the_crystal_μB": [{"Rh": {"least": 0.01, "greatest": 0.34}}, {"Rh": 0.01}]}, "ground_state": {"method": "r²SCAN", "program": "dft", "energy_above_hull_meV_per_atom": 12, "magnetic_order": "antiferromagnetic", "kind_of_order_is_decided_in_this_method": false}, "notes_on_the_results": {"notes": ["The slab loses the crystal's weak moments, of up to 0.34 μB, so its energy is counted from the crystal without them. A run can lose moments even where they would lower its energy, so a slab with moments may be lower.", "The remaining notes are on the crystal's structure and ground state.", "The magnetic order is undecided, since the lowest states are too close to rank with confidence. DFT often gives a metal weak moments that the real one lacks, so this one's may not be real."]}, "run_times": {"this_property": ["The learned potential PET-OMat, first guess at the structure, which DFT may not use (20 atoms): 11 s on 4 vCPUs (AMD EPYC).", "The learned potential PET-OMat, screening and relaxations of candidate slabs, 3 runs (at most 96 atoms): from 57 s (1 face) to 3.0 min (9 faces) on 16 vCPUs (AMD EPYC), summing to 5.0 min.", "r²SCAN relaxation in a fixed cell, 8 runs (spin-polarised, cell with vacuum): from 89 s (20 atoms, 64 k-points, 5 steps) to 7.5 min (60 atoms, 16 k-points, 5 steps) on 16 vCPUs, summing to 40 min.", "r²SCAN single point, 11 runs: from 37 s (20 atoms, 540 k-points) to 7.6 min (40 atoms, 288 k-points, spin-polarised) on 16 vCPUs, summing to 41 min.", "Together these used 23 vCPU-hours.", "These runs were for 5 cuts of its faces together."]}}